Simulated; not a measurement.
{"material": "A free film of layered hexagonal (P6₃/mmc) AlN with (0001) faces, 12 layers of cations thick, at its crystal's own lattice, bare", "series": ["A free film of layered hexagonal (P6₃/mmc) AlN with (0001) faces, at its crystal's own lattice, bare. What changes is the thickness."], "method": "Plane-wave PAW DFT in VASP 6.6.1, with static nuclei and a 600 eV cutoff, on a neutral periodic film of Al12N12 with 14 Å of vacuum and a dipole correction. It was cut from the crystal's r²SCAN+rVV10 structure (indexed on a cell of 3.288, 3.288 and 4.123 Å at 90.0°, 90.0° and 120.0°), with a face of 3.288 × 3.288 Å at 60.0°. Energies are on a 5×5 k-mesh. Levels are on a 4×4 one with Γ, which can miss a band's edge, and so are HSE06's energies, as differences from r²SCAN+rVV10's. One-shot HSE06 is HSE06's energy and levels on r²SCAN+rVV10's orbitals, without self-consistency. There is no vibrational energy, substrate or electrode. The learned potential PET-MAD, with an electrostatic term of ours, relaxed 114 arrangements of a face on 1 cut between the layers of cations, with the inside held, and then 10 whole films. With its steps, r²SCAN+rVV10 relaxed 1 structure. No larger cell was searched, and no other phase unless the film fell into it. Every atom was free, with no symmetry. The other functionals' values are single points on that structure and on its crystal's. By our own marks, a film keeps its phase if at most a twentieth of its middle layers' bonds break, as few are new, and as vectors they lie within 0.28 Å of the crystal's on average. A bond that moves by over 1.2 Å counts as broken.", "known_errors": ["r²SCAN+rVV10's bare surface energies, as means over Wulff shapes, against 17 measured on oxides, nearly all by calorimetry on powders: 28% off on average (our mark is 25%), and 7 are too large in size; the changes between them are 79% off (mark 50%), and 37 of 49 go the right way. This missed our marks. The measurements disagree too: monoclinic ZrO2 has 3.45 J/m² by its heat of solution (Radha et al., 2009), and 1.93 by that of adsorbing water (Drazin and Castro, 2015).", "r²SCAN+rVV10's shifts of the outer atoms, against 18 from diffraction on TiO2, Al2O3, MgO and ZnO: 64% off on average (our mark is 40%), and 12 are too large in size; 16 of 18 have the right sign. This missed our marks.", "The crystals' ionisation energies in HSE06, one-shot or self-consistent, against 9 from photoemission on oxides and GaN: 7% off on average (our mark is 10%), and 3 are too large in size; the changes between them are 71% off (mark 50%), and 24 of 27 go the right way. This missed our marks.", "A search with twice the effort, from another seed, found a lower form, by over 0.02 J/m², in 0 of 40 bare films that keep their phase. The largest gain was 0.00 J/m², or 0% of their mean surface energy.", "The records give the forms so found, but a film with no such start may have missed as much.", "In PBEsol, Quantum ESPRESSO's energies for each area differ from VASP's by 1.1% on average, in 82 of our bare films.", "On average over the 39 of our bare AlN films that had both, one-shot HSE06 differs from self-consistent HSE06 by 0.2% in the energy for each area, +0.12 eV (+1.9%) in the ionisation energy and +0.01 eV (+0.3%) in the gap."], "thickness_at_the_crystal's_density_nm": 2.47, "r²SCAN+rVV10_phase": "Of the 30 bonds that its middle has as cut, it has broken 0, and it has made 0 new. As vectors they lie 0.00 Å from the crystal's. The coordination there is 4.7. So it keeps its phase.", "energies": {"about": "The film's energy over that of its crystal, for the area of its two faces, so it's their mean.", "surface_energy_J_per_m2": {"r²SCAN+rVV10": 1.177, "r²SCAN": 0.961, "PBEsol": 0.956, "LDA": 1.111, "one-shot HSE06": 0.885, "HSE06": 0.884, "spread_as_percent_of_the_main_value": 25}, "the_compound's_usual_phase": "wurtzite (P6₃mc)", "the_film's_energy_over_that_phase's_crystal_meV_per_cation": {"r²SCAN+rVV10": 326.5, "r²SCAN": 315.4, "PBEsol": 276.8, "LDA": 286.0, "one-shot HSE06": 313.6, "HSE06": 313.8}, "its_own_crystal's_part_of_that_meV_per_cation": {"r²SCAN+rVV10": 211.8, "r²SCAN": 221.8, "PBEsol": 183.6, "LDA": 177.8, "one-shot HSE06": 227.3, "HSE06": 227.8}}, "r²SCAN+rVV10_stress": {"about": "The film's stress beyond its crystal's, as the mean of its two faces. It's positive where a face would shrink, and x is along the cell's first axis.", "surface_stress_N_per_m": {"xx": 4.47, "yy": 4.47, "xy": 0.0}}, "levels_eV": {"the_top's_vacuum_over_the_bottom's": {"r²SCAN+rVV10": 0.0, "r²SCAN": 0.0, "PBEsol": 0.0, "LDA": 0.0, "HSE06": 0.0}, "about_the_edges": "Against the vacuum beside each face. The film's own edges are its last filled and first empty levels, wherever in the film they lie. The crystal's edges are those of the bulk, placed by the mean potential at the middle layers' cations, so they leave out surface states and confinement.", "the_film's_own_edges": {"r²SCAN+rVV10": {"top": {"ionisation_energy": 5.22, "electron_affinity": 1.51}, "bottom": {"ionisation_energy": 5.22, "electron_affinity": 1.51}, "gap": 3.71}, "one-shot HSE06": {"top": {"ionisation_energy": 5.77, "electron_affinity": 1.42}, "bottom": {"ionisation_energy": 5.77, "electron_affinity": 1.42}, "gap": 4.36}, "HSE06": {"top": {"ionisation_energy": 5.65, "electron_affinity": 1.32}, "bottom": {"ionisation_energy": 5.65, "electron_affinity": 1.32}, "gap": 4.33}}, "the_crystal's_edges": {"r²SCAN+rVV10": {"top": {"ionisation_energy": 5.03, "electron_affinity": 0.97}, "bottom": {"ionisation_energy": 5.03, "electron_affinity": 0.98}, "gap": 4.06}, "one-shot HSE06": {"top": {"ionisation_energy": 5.59, "electron_affinity": 0.85}, "bottom": {"ionisation_energy": 5.59, "electron_affinity": 0.85}, "gap": 4.74}, "HSE06": {"top": {"ionisation_energy": 5.47, "electron_affinity": 0.67}, "bottom": {"ionisation_energy": 5.47, "electron_affinity": 0.67}, "gap": 4.8}}}, "r²SCAN+rVV10_structure": {"about": "Coordinations are Hoppe's effective ones, with their weighted bond lengths. An anion's charge is Bader's, with its hydrogens'. A face's anions are those down to 1.2 Å under its outer layer of cations.", "space_group_within_0.05_A": "P-3m1", "its_cut_leaves_two_like_faces": true, "the_crystal": {"coordination": 4.7, "bond_A": 1.943, "bader_charge_e": 2.45, "anions": ["2 N on 5 cations at 1.96 Å, -2.45 e"]}, "layers_of_cations_from_the_top": {"coordination": [3.9, 4.6, 4.7, 4.7, 4.7, 4.7, 4.7, 4.7, 4.7, 4.7, 4.6, 3.9], "bond_A": [1.922, 1.945, 1.942, 1.943, 1.943, 1.943, 1.943, 1.943, 1.943, 1.942, 1.945, 1.922], "bader_charge_e": [2.41, 2.45, 2.45, 2.45, 2.45, 2.45, 2.45, 2.45, 2.45, 2.45, 2.45, 2.41]}, "spacings_between_them_A": [2.001, 2.072, 2.058, 2.06, 2.059, 2.059, 2.059, 2.06, 2.058, 2.072, 2.001], "their_changes_from_the_crystal's_percent": [-2.9, 0.5, -0.1, -0.1, -0.1, -0.1, -0.1, -0.1, -0.1, 0.5, -2.9], "each_face's_anions_and_any_foreign_ones_inside": {"top": ["1 N on 4 cations at 1.95 Å, -2.40 e"], "bottom": ["1 N on 4 cations at 1.95 Å, -2.40 e"]}, "cell_A": [[3.288, 0.0, 0.0], [1.644, 2.848, 0.0], [0.0, 0.0, 36.7]], "fractional_positions": {"N": "0.3319 0.3480 0.8098; 0.6653 0.6814 0.7524; 0.3320 0.3482 0.6964; 0.6653 0.6818 0.6403; 0.3318 0.3488 0.5842; 0.6651 0.6825 0.5281; 0.3316 0.3495 0.4719; 0.6648 0.6832 0.4158; 0.3313 0.3502 0.3597; 0.6646 0.6837 0.3036; 0.3311 0.3505 0.2476; 0.6643 0.6838 0.1902", "Al": "0.6653 0.6814 0.8073; 0.3320 0.3481 0.7528; 0.6653 0.6816 0.6964; 0.3319 0.3485 0.6403; 0.6652 0.6821 0.5842; 0.3318 0.3491 0.5281; 0.6650 0.6828 0.4719; 0.3315 0.3499 0.4158; 0.6647 0.6835 0.3597; 0.3312 0.3504 0.3036; 0.6645 0.6838 0.2472; 0.3310 0.3505 0.1927"}}, "run_times": ["a crystal's r²SCAN+rVV10 relaxation in VASP, with steps from PET-MAD, 2 runs (4 atoms): 147 to 162 s each on 8 vCPUs (AMD EPYC).", "a search of the faces with the learned potential PET-MAD, 2 runs (24 atoms): 54 to 66 s each on 16 vCPUs (AMD EPYC, Intel Xeon).", "a film's r²SCAN+rVV10 relaxation in VASP, with steps from PET-MAD (24 atoms): 1,857 s on 16 vCPUs (Intel Xeon).", "a film's single points in VASP, in r²SCAN+rVV10, r²SCAN, PBEsol and the LDA, with Bader's charges by critic2 (24 atoms): 280 s on 16 vCPUs (Intel Xeon).", "a film's one-shot HSE06 single point in VASP, after one in r²SCAN+rVV10 (24 atoms): 180 s on 16 vCPUs (Intel Xeon).", "a film's HSE06 single point in VASP, after one in r²SCAN+rVV10 (24 atoms): 707 s on 32 vCPUs (AMD EPYC).", "a crystal's single points in VASP, in r²SCAN+rVV10, r²SCAN, PBEsol and the LDA, with Bader's charges by critic2, 3 runs (4 atoms): 115 to 229 s each on 8 vCPUs (AMD EPYC).", "a crystal's one-shot HSE06 single point in VASP, after one in r²SCAN+rVV10, 3 runs (4 atoms): 44 to 73 s each on 8 vCPUs (AMD EPYC).", "a crystal's HSE06 single point in VASP, after one in r²SCAN+rVV10, 2 runs (4 atoms): 119 to 232 s each on 16 vCPUs (AMD EPYC, Intel Xeon).", "a crystal's HSE06 single point in VASP, after one in r²SCAN+rVV10 (4 atoms): 219 s on 32 vCPUs (AMD EPYC)."]}